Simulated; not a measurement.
{"formula": "FrYbCl3", "space_group": "Pm-3m", "property": "Bader charges", "method": {"name": "r²SCAN+rVV10, with Bader's analysis of the density", "program": "our DFT code", "known_error": "In our tests on over 100 crystals, our DFT code's and VASP's mean charges of an element differed by 0.01 e in the median, and by about 0.3 e at most, in perchlorates, where our DFT code's match a calculation with all the electrons."}, "notes": ["A Bader charge is not an oxidation state: in a salt it's usually smaller, and in an alloy it also counts how the atoms share the space.", "Our own script averages the atoms' charges, and gives any maximum of the density on a bond between two like atoms of a non-metal or metalloid to those atoms.", "The values leave out spin–orbit coupling.", "The remaining notes are on the crystal's structure and ground state.", "Nearly all the compounds of Fr from which the hull is built are copies of like elements' compounds, so a missing competing phase is likelier than usual.", "r²SCAN binds trivalent Yb too weakly, by about 0.6 eV for each Yb atom beyond its usual error, and divalent YbCl₂ by 0.4, in our tests against measurement.", "r²SCAN puts ytterbium's filled 4f states too high, so the real gap may be much wider than r²SCAN's.", "The ground state's two gaps alone don't show whether spin–orbit coupling has inverted the bands.", "With spin–orbit coupling a gap in r²SCAN+rVV10 is usually too narrow, unless the bands are inverted, so it needn't be nearer the real one than the gap without."], "values": {"mean_charges_e": {"Fr": 0.88, "Yb": 1.59, "Cl": -0.83}, "mean_basin_volumes_Å3": {"Fr": 42.4, "Yb": 15.7, "Cl": 32.6}}, "structure": {"cell": {"a": 5.383}, "sites": [["Fr", "1a", 0, 0, 0], ["Yb", "1b", 0.5, 0.5, 0.5], ["Cl", "3c", 0, 0.5, 0.5]], "relaxed_in": "r²SCAN+rVV10", "starting_structure": "a guess, made by putting other elements into another crystal's structure, with its cell estimated from like compounds, by learned potentials and a fit to DFT's volumes"}, "ground_state": {"method": "r²SCAN+rVV10", "program": "our DFT code", "energy_above_hull_meV_per_atom": 0, "magnetic_order": "none"}, "notes_on_the_results": {"notes": ["The remaining notes are on the crystal's structure and ground state.", "The crystal's relaxation began in space group I4/mcm with 10 atoms in the primitive cell, and ended within 0.03 Å of the higher symmetry of space group Pm-3m."]}, "run_times": {"this_property": ["Our DFT code, r²SCAN+rVV10 single point with Bader charges (5 atoms, 256 k-points): 19 s on 4 vCPUs (Intel Xeon)."]}}